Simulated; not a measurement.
{"material": "amorphous ErTaO₄ on monolayer WS₂", "family": "amorphous insulators on monolayer channels", "design": {"channel": "WS2", "host": "Ta", "guest": "Er", "share": 0.5, "nitrogen": 0}, "what": "one periodic stack of amorphous ErTaO₄ and monolayer WS₂, with two interfaces", "formula": "Er18Ta18W12H8O76S24", "method": "A stack is periodic, with one perfect trigonal prismatic sheet of 12 formula units between the two faces of a film of the insulator. The film was melted and quenched alone by the learned potential PET-MAD, with every mass set to 25 u, and four hydrogens on each face, which extra anions balance (two H₂O in an oxide). Restraints kept it within 21 Å, the anions apart, and each hydrogen on an anion near its face. That potential, with D3's dispersion, laid the sheet on the film and set the stack's height. Then r²SCAN+rVV10 relaxed its atoms for up to about eight steps at Γ, and r²SCAN at one other k-point lined up the sheet and the film's middle by the potentials at their atoms. The insulator's edges are medians over 6 cells of the glass alone, which PET-MAD quenched and r²SCAN relaxed. They are from PBE0 with 1/ε∞ of exact exchange, in one snapshot of PET-MAD's zero-point and 300 K vibrations. The sheet is cut from the 2H crystal, as r²SCAN+rVV10 relaxes that. Its edges are the free sheet's in HSE06, each moved as spin–orbit coupling moves r²SCAN's. The code is our DFT code, but for the crystal, the spin–orbit shifts and the glass's ε∞, which are VASP's.", "check_against_measurements": {"summary": "This method failed its check, against 20 barriers for holes by photoemission on MoS₂ and WS₂ of one or more layers. A change of insulator was 1.31 eV off (root mean square), where 0.5 was allowed and predicting no change gives 1.28. The values were 1.0 eV off, and the worst, one each of TiO₂ and ZnO, 2.5 eV. Three changes of channel on silica were 0.95 eV off, against 0.57. Six conduction edges by internal photoemission were from 0.4 eV too low to 1.4 eV too high. These figures are from before hydrogen was tethered to the anions in the melt. The channel's gap, which the barrier for electrons subtracts, is unchecked, as are the density, the permittivity and the bonds.", "properties": {}}, "known_limit": "Where our DFT code holds a lanthanide's 4f shell in the core, it uses pslibrary's PAW files with an added f projector. That projector was set by agreement with VASP, so a repeat in VASP isn't wholly independent.", "caveats": ["The barriers rest on the dipoles of the film's faces, which the potential and the assumed amount of hydrogen set, and the standard errors leave that out. The potential feels no long-range field, and nothing keeps a film unpolarised. So a stack's barriers are for the film's middle, between faces whose own can differ by 2 eV. An insulator that is grown on a sheet may meet it quite differently, and its screening of the sheet's gap isn't included.", "A stack has a gap if r²SCAN gives it over 0.3 eV at its one k-point. The others are averaged in, and the mean is unsound if they are the majority.", "The learned potential treated Er as Y. DFT has Er with its 4f shell in the core, so the edges leave out any 4f levels.", "By our own rule, a cell is partly crystallised if its cations' strongest Bragg peak is over half a perfect crystal's. Glassy ones have 0.15 to 0.4 of it, and some lie between.", "The hybrid's gaps of these glasses can miss those of real films by about 2 eV either way. Silica's is 9.9 eV against a measured 8.9 (Afanas'ev and Stesmans, 2000).", "The quick quench leaves defects in some films, such as molecules of water, or silicon with under four anions."], "this_stack": {"electron_barrier_ev": 1.142, "hole_barrier_ev": 2.467, "r2scan_gap_at_one_k_point_ev": 2.469}, "mean_of_all_stacks": {"electron_barrier_ev": 1.552, "hole_barrier_ev": 2.058, "percent_with_a_gap": 100.0}, "partly_crystallised": false, "strongest_bragg_peak_of_the_cations": 0.24, "closest_pair_across_without_hydrogen": {"atoms": "S–O", "angstrom": 2.98}, "hydrogens_on_no_anion": 0, "oxygens_with_two_or_more_hydrogens": 1, "quench_ps": 13.8, "structure_from_learned_potential": {"lattice_angstrom": [[10.97, 0.0, 0.0], [-5.485, 9.5, 0.0], [0.0, 0.0, 25.197]], "sites_fractional": [["W", 0.1843, 0.6752, 0.0545], ["S", 0.8509, 0.3425, 0.9936], ["S", 0.8493, 0.3422, 0.1154], ["W", 0.35, 0.0077, 0.0545], ["S", 0.0182, 0.6751, 0.992], ["S", 0.0175, 0.6753, 0.1164], ["W", 0.1835, 0.1746, 0.0547], ["S", 0.8501, 0.8423, 0.9926], ["S", 0.8515, 0.8425, 0.1164], ["W", 0.3516, 0.5087, 0.0546], ["S", 0.0172, 0.1755, 0.9927], ["S", 0.0177, 0.1759, 0.1168], ["W", 0.5172, 0.8414, 0.0549], ["S", 0.1853, 0.5087, 0.9929], ["S", 0.1859, 0.5095, 0.1161], ["W", 0.517, 0.3414, 0.0547], ["S", 0.184, 0.0089, 0.9923], ["S", 0.1832, 0.0077, 0.1163], ["W", 0.6843, 0.6755, 0.0547], ["S", 0.3502, 0.3414, 0.9928], ["S", 0.3506, 0.3416, 0.1168], ["W", 0.8508, 0.0091, 0.0548], ["S", 0.5178, 0.6752, 0.993], ["S", 0.5176, 0.675, 0.1169], ["W", 0.6822, 0.1735, 0.0548], ["S", 0.3512, 0.8412, 0.9926], ["S", 0.3502, 0.8415, 0.1167], ["W", 0.8513, 0.5104, 0.0541], ["S", 0.5172, 0.1749, 0.9927], ["S", 0.5165, 0.175, 0.1167], ["W", 0.0176, 0.8416, 0.0541], ["S", 0.6834, 0.5086, 0.9925], ["S", 0.6853, 0.5091, 0.1157], ["W", 0.0188, 0.3423, 0.0547], ["S", 0.6835, 0.0077, 0.993], ["S", 0.6838, 0.0083, 0.117], ["O", 0.1103, 0.3288, 0.4327], ["Ta", 0.7629, 0.4048, 0.476], ["Ta", 0.7068, 0.65, 0.5309], ["Er", 0.8836, 0.7586, 0.6756], ["Ta", 0.9535, 0.3166, 0.8365], ["Ta", 0.276, 0.8776, 0.5648], ["O", 0.8114, 0.0864, 0.4427], ["O", 0.7346, 0.0117, 0.6467], ["O", 0.2339, 0.1373, 0.2369], ["Er", 0.3037, 0.5584, 0.4653], ["O", 0.4398, 0.142, 0.2967], ["O", 0.9219, 0.1923, 0.7208], ["O", 0.8135, 0.882, 0.7302], ["Er", 0.6112, 0.1742, 0.7605], ["Ta", 0.6492, 0.4263, 0.6428], ["O", 0.1973, 0.2575, 0.7156], ["O", 0.6625, 0.049, 0.2843], ["O", 0.7781, 0.7873, 0.5829], ["O", 0.9778, 0.7546, 0.4026], ["Ta", 0.0772, 0.3712, 0.2704], ["Ta", 0.2506, 0.9193, 0.7828], ["O", 0.6715, 0.2628, 0.6139], ["Er", 0.2004, 0.9964, 0.3057], ["O", 0.282, 0.7613, 0.7645], ["O", 0.5875, 0.4562, 0.2256], ["O", 0.2631, 0.947, 0.7068], ["O", 0.727, 0.3176, 0.3352], ["Ta", 0.6726, 0.9301, 0.7179], ["O", 0.5346, 0.6061, 0.5001], ["O", 0.7373, 0.8301, 0.3676], ["Er", 0.4378, 0.5023, 0.7126], ["Er", 0.3995, 0.3352, 0.2771], ["O", 0.2627, 0.9119, 0.375], ["O", 0.5809, 0.5396, 0.3245], ["O", 0.7911, 0.7721, 0.4678], ["O", 0.9566, 0.6584, 0.7368], ["O", 0.6052, 0.2403, 0.4937], ["Er", 0.3256, 0.7673, 0.6811], ["Er", 0.0109, 0.0709, 0.7613], ["O", 0.3405, 0.159, 0.4479], ["O", 0.2671, 0.5232, 0.6782], ["O", 0.6538, 0.5862, 0.6795], ["O", 0.2061, 0.6548, 0.4161], ["Er", 0.8911, 0.0245, 0.5935], ["O", 0.2063, 0.0003, 0.5414], ["O", 0.4719, 0.3178, 0.6806], ["O", 0.48, 0.7583, 0.4271], ["O", 0.4506, 0.7174, 0.8787], ["O", 0.1011, 0.9507, 0.7904], ["O", 0.0237, 0.9845, 0.6506], ["O", 0.7433, 0.7806, 0.2438], ["Er", 0.5962, 0.6219, 0.4073], ["Ta", 0.9147, 0.8822, 0.4009], ["Er", 0.2707, 0.6303, 0.8318], ["O", 0.069, 0.4462, 0.7651], ["O", 0.5178, 0.7524, 0.7092], ["O", 0.806, 0.2061, 0.8853], ["O", 0.9982, 0.4602, 0.6674], ["O", 0.1645, 0.7528, 0.6221], ["O", 0.0242, 0.455, 0.216], ["O", 0.8325, 0.5691, 0.5211], ["O", 0.2044, 0.506, 0.5489], ["Ta", 0.9405, 0.2568, 0.4688], ["O", 0.0812, 0.4667, 0.8742], ["Ta", 0.0877, 0.3448, 0.6934], ["Er", 0.2627, 0.1173, 0.6609], ["O", 0.2979, 0.2798, 0.5994], ["Ta", 0.5942, 0.0649, 0.6128], ["O", 0.354, 0.751, 0.3121], ["Ta", 0.357, 0.8034, 0.3787], ["Ta", 0.7071, 0.6053, 0.2675], ["O", 0.2822, 0.3264, 0.501], ["O", 0.6895, 0.047, 0.5514], ["Ta", 0.2483, 0.2473, 0.4192], ["O", 0.0453, 0.2619, 0.6224], ["O", 0.2541, 0.2069, 0.3484], ["Er", 0.8052, 0.965, 0.2908], ["O", 0.1309, 0.7325, 0.5209], ["Ta", 0.1806, 0.3278, 0.5628], ["O", 0.3774, 0.4453, 0.4098], ["O", 0.988, 0.9536, 0.3313], ["O", 0.4356, 0.865, 0.5994], ["O", 0.2097, 0.8034, 0.852], ["O", 0.7112, 0.4929, 0.4244], ["Ta", 0.9165, 0.4771, 0.7324], ["Er", 0.4095, 0.2227, 0.5326], ["O", 0.8468, 0.571, 0.6284], ["O", 0.1567, 0.7895, 0.2629], ["Er", 0.0051, 0.5567, 0.5788], ["O", 0.5926, 0.4575, 0.5717], ["Ta", 0.5919, 0.1343, 0.3267], ["O", 0.0668, 0.0408, 0.4349], ["O", 0.0191, 0.1941, 0.8277], ["O", 0.0101, 0.1828, 0.5269], ["O", 0.382, 0.9245, 0.4963], ["O", 0.2627, 0.42, 0.2624], ["O", 0.8742, 0.3681, 0.4261], ["O", 0.0482, 0.4492, 0.3299], ["O", 0.4133, 0.0839, 0.8003], ["O", 0.8184, 0.353, 0.7958], ["Er", 0.5898, 0.973, 0.4714], ["O", 0.3952, 0.5259, 0.795], ["Er", 0.9132, 0.5229, 0.3592], ["O", 0.4123, 0.0781, 0.6004], ["O", 0.874, 0.6112, 0.2874], ["O", 0.5463, 0.0228, 0.6907], ["O", 0.5367, 0.0124, 0.3882], ["O", 0.971, 0.1776, 0.2693], ["O", 0.6712, 0.0189, 0.7798], ["O", 0.7267, 0.3717, 0.7084], ["Er", 0.1815, 0.9034, 0.4565], ["O", 0.9021, 0.3651, 0.5222], ["H", 0.9381, 0.4159, 0.1958], ["H", 0.1568, 0.1445, 0.222], ["H", 0.2217, 0.7559, 0.274], ["H", 0.061, 0.7094, 0.2603], ["H", 0.7671, 0.2415, 0.9112], ["H", 0.4682, 0.5744, 0.8214], ["H", 0.1785, 0.8267, 0.8841], ["H", 0.5278, 0.8072, 0.8886]]}, "structure_after_r2scan": {"lattice_angstrom": [[10.97, 0.0, 0.0], [-5.485, 9.5, 0.0], [0.0, 0.0, 25.197]], "sites_fractional": [["W", 0.2275, 0.701, 0.0517], ["S", 0.8939, 0.3688, 0.9903], ["S", 0.8921, 0.3673, 0.1126], ["W", 0.3937, 0.0344, 0.0519], ["S", 0.061, 0.7018, 0.9893], ["S", 0.061, 0.7015, 0.1141], ["W", 0.2271, 0.2011, 0.0518], ["S", 0.8937, 0.8682, 0.9898], ["S", 0.8948, 0.8686, 0.1145], ["W", 0.3943, 0.5348, 0.0518], ["S", 0.0604, 0.2013, 0.9895], ["S", 0.0611, 0.202, 0.1144], ["W", 0.5603, 0.8672, 0.0523], ["S", 0.2282, 0.5348, 0.9893], ["S", 0.2284, 0.5351, 0.114], ["W", 0.5607, 0.3681, 0.0522], ["S", 0.2273, 0.0346, 0.9894], ["S", 0.2272, 0.0345, 0.1141], ["W", 0.7272, 0.7016, 0.0523], ["S", 0.3941, 0.3679, 0.9896], ["S", 0.3934, 0.3676, 0.1142], ["W", 0.894, 0.035, 0.0522], ["S", 0.5613, 0.7015, 0.9899], ["S", 0.5601, 0.7006, 0.1147], ["W", 0.7255, 0.1996, 0.0518], ["S", 0.3944, 0.868, 0.9896], ["S", 0.3933, 0.8675, 0.1143], ["W", 0.8938, 0.5362, 0.0516], ["S", 0.5601, 0.2013, 0.9896], ["S", 0.5599, 0.2009, 0.1144], ["W", 0.0609, 0.8682, 0.0518], ["S", 0.7267, 0.5352, 0.9897], ["S", 0.7279, 0.5352, 0.1144], ["W", 0.0619, 0.3685, 0.0518], ["S", 0.7265, 0.033, 0.9899], ["S", 0.7269, 0.0342, 0.1146], ["O", 0.0934, 0.3147, 0.4339], ["Ta", 0.7476, 0.398, 0.4777], ["Ta", 0.6893, 0.6419, 0.533], ["Er", 0.8723, 0.7552, 0.6764], ["Ta", 0.9556, 0.3208, 0.8351], ["Ta", 0.2666, 0.8724, 0.5656], ["O", 0.7955, 0.0727, 0.4441], ["O", 0.7255, 0.004, 0.6437], ["O", 0.2156, 0.1235, 0.2434], ["Er", 0.2936, 0.5424, 0.4683], ["O", 0.4184, 0.12, 0.2998], ["O", 0.903, 0.1928, 0.725], ["O", 0.8051, 0.8821, 0.7272], ["Er", 0.619, 0.1712, 0.7636], ["Ta", 0.6377, 0.4227, 0.6451], ["O", 0.172, 0.2405, 0.7156], ["O", 0.6474, 0.0339, 0.2898], ["O", 0.762, 0.7815, 0.5842], ["O", 0.9654, 0.7471, 0.405], ["Ta", 0.0671, 0.3601, 0.2753], ["Ta", 0.2492, 0.9167, 0.7738], ["O", 0.6618, 0.2647, 0.6142], ["Er", 0.1839, 0.983, 0.311], ["O", 0.2783, 0.7557, 0.7594], ["O", 0.5638, 0.4427, 0.2278], ["O", 0.2654, 0.9354, 0.698], ["O", 0.6985, 0.3005, 0.3384], ["Ta", 0.6592, 0.9248, 0.7155], ["O", 0.5169, 0.5952, 0.5015], ["O", 0.7222, 0.8155, 0.3682], ["Er", 0.4309, 0.5035, 0.7117], ["Er", 0.3857, 0.3162, 0.2821], ["O", 0.2483, 0.9005, 0.3803], ["O", 0.5626, 0.5249, 0.3273], ["O", 0.772, 0.7623, 0.4689], ["O", 0.9481, 0.6588, 0.7356], ["O", 0.5858, 0.244, 0.4979], ["Er", 0.308, 0.7429, 0.6769], ["Er", 0.9925, 0.0671, 0.7624], ["O", 0.3243, 0.1475, 0.453], ["O", 0.2551, 0.5094, 0.6755], ["O", 0.6466, 0.5844, 0.6833], ["O", 0.1933, 0.6358, 0.4212], ["Er", 0.883, 0.0157, 0.594], ["O", 0.1984, 0.9964, 0.5422], ["O", 0.4557, 0.3184, 0.6799], ["O", 0.4674, 0.7428, 0.4295], ["O", 0.4374, 0.7258, 0.8757], ["O", 0.1057, 0.9609, 0.774], ["O", 0.0145, 0.9755, 0.6477], ["O", 0.725, 0.7711, 0.2466], ["Er", 0.5817, 0.6111, 0.4084], ["Ta", 0.8995, 0.8714, 0.4034], ["Er", 0.2628, 0.6337, 0.829], ["O", 0.0636, 0.4471, 0.7635], ["O", 0.5069, 0.7459, 0.7044], ["O", 0.7999, 0.2081, 0.881], ["O", 0.9863, 0.4545, 0.6665], ["O", 0.1547, 0.7346, 0.6198], ["O", 0.0448, 0.453, 0.216], ["O", 0.8148, 0.562, 0.5229], ["O", 0.1893, 0.4986, 0.5501], ["Ta", 0.9226, 0.2466, 0.4691], ["O", 0.0817, 0.47, 0.873], ["Ta", 0.0723, 0.3369, 0.6942], ["Er", 0.2467, 0.111, 0.665], ["O", 0.2735, 0.2609, 0.6014], ["Ta", 0.5867, 0.0662, 0.6128], ["O", 0.3361, 0.7393, 0.317], ["Ta", 0.338, 0.7874, 0.3839], ["Ta", 0.6841, 0.5928, 0.269], ["O", 0.2655, 0.3193, 0.5039], ["O", 0.6735, 0.0447, 0.5499], ["Ta", 0.2335, 0.2353, 0.4229], ["O", 0.0241, 0.249, 0.6244], ["O", 0.2432, 0.1907, 0.3531], ["Er", 0.7919, 0.9534, 0.2936], ["O", 0.1103, 0.7316, 0.5218], ["Ta", 0.1622, 0.3196, 0.5655], ["O", 0.3651, 0.433, 0.413], ["O", 0.9743, 0.9467, 0.334], ["O", 0.4264, 0.8643, 0.6036], ["O", 0.1912, 0.7984, 0.8429], ["O", 0.7001, 0.4878, 0.4243], ["Ta", 0.9067, 0.4765, 0.7311], ["Er", 0.3915, 0.2169, 0.5363], ["O", 0.8362, 0.5694, 0.6294], ["O", 0.136, 0.7766, 0.2708], ["Er", 0.9889, 0.5538, 0.5773], ["O", 0.576, 0.4558, 0.5756], ["Ta", 0.5708, 0.1149, 0.3309], ["O", 0.0531, 0.0294, 0.4378], ["O", 0.0181, 0.1948, 0.828], ["O", 0.9938, 0.1767, 0.5287], ["O", 0.3678, 0.9052, 0.4976], ["O", 0.2515, 0.403, 0.2765], ["O", 0.8521, 0.352, 0.4266], ["O", 0.0197, 0.4367, 0.331], ["O", 0.4112, 0.0791, 0.7928], ["O", 0.8178, 0.3583, 0.7957], ["Er", 0.576, 0.9506, 0.4726], ["O", 0.3763, 0.5217, 0.7921], ["Er", 0.8807, 0.5027, 0.3597], ["O", 0.4037, 0.0748, 0.5999], ["O", 0.8479, 0.593, 0.2888], ["O", 0.5602, 0.0403, 0.6918], ["O", 0.5208, 0.9987, 0.394], ["O", 0.9546, 0.1673, 0.2721], ["O", 0.6578, 0.0019, 0.7806], ["O", 0.7143, 0.3667, 0.7101], ["Er", 0.1667, 0.8987, 0.4597], ["O", 0.8888, 0.362, 0.522], ["H", 0.965, 0.4188, 0.1923], ["H", 0.1375, 0.1299, 0.229], ["H", 0.202, 0.7422, 0.279], ["H", 0.043, 0.6971, 0.2633], ["H", 0.7614, 0.2434, 0.9071], ["H", 0.4435, 0.5513, 0.8209], ["H", 0.1619, 0.8245, 0.8748], ["H", 0.5231, 0.8135, 0.8806]]}, "definitions": "The barrier for holes is the channel's valence edge less the insulator's, and that for electrons is the insulator's conduction edge less the channel's. By our own rule, the glass's valence edge passes over one filled level for every 20 anions, which in oxides usually puts it 0.2 to 0.7 eV under the highest, and with nitrogen can put it further. Its conduction edge passes over up to as many empty levels that are spread over fewer than ten atoms.", "run_times": ["r²SCAN and HSE06 on the channel in our DFT code, 2 runs (3 to 12 atoms): 22 to 28 s each on 16 vCPUs (AMD EPYC, Intel Xeon).", "melt, quench and vibrations of the glass with PET-MAD, 6 runs (96 atoms): 819 to 1,031 s each on 4 vCPUs (Intel Xeon).", "r²SCAN relaxation of the glass in our DFT code, 6 runs (96 atoms): 144 to 791 s each on 16 vCPUs (AMD EPYC, Intel Xeon).", "levels of the glass in our DFT code, once with HSE06 and twice with dielectric-dependent PBE0, 6 runs (96 atoms): 209 to 1,172 s each on 16 vCPUs (AMD EPYC, Intel Xeon).", "melt and quench of the film with PET-MAD, 16 runs (120 atoms): 681 to 2,093 s each on 4 vCPUs (AMD EPYC, Intel Xeon).", "relaxation of the sheet on the film with PET-MAD and D3, 16 runs (156 atoms): 253 to 636 s each on 4 vCPUs (AMD EPYC, Intel Xeon).", "r²SCAN+rVV10 relaxation of the stack in our DFT code, 16 runs (156 atoms): 68 to 209 s each on 16 vCPUs (AMD EPYC, Intel Xeon)."]}